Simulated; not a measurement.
{"formula": "Ba2ScPd3Sb4", "space_group": "P-4m2", "property": "Mössbauer parameters", "of": {"nucleus": "121Sb"}, "method": {"name": "r²SCAN+rVV10", "program": "dft", "known_error": "In our tests its isomer shifts missed 16 measured ones by 0.5 mm/s on average, and its quadrupole couplings missed 83 measured ones of various elements, three of them Sb's, by 10% in the median."}, "notes": ["The parameters are for atoms at rest. Velocities are for the γ ray of 37.13 keV. The coupling is eQVzz, for the ground level's tabulated quadrupole moment Q of −543 mb (Stone, IAEA, INDC(NDS)-0833, 2021). A site's number counts its element's sites in the structure's order.", "The isomer shift is against InSb, from the density at the nucleus by a straight line that is fitted to the measured shifts of 16 sites. In our tests that line put InSb itself at +0.47 mm/s, and not at zero. How well it ranks similar crystals hasn't been tested.", "Spin–orbit coupling is left out, which can move the gradients at and beside Sb. In our tests it moved some heavy elements' by next to nothing, and Bi's in Bi₂Se₃ by over half."], "values": {"sites": {"Sb1": {"isomer_shift_mm_per_s": -0.43, "quadrupole_coupling_mm_per_s": 11.31, "Vzz_1e21_V_per_m2": -25.8, "asymmetry": 0, "Vzz_axis": "along c"}, "Sb2": {"isomer_shift_mm_per_s": -0.46, "quadrupole_coupling_mm_per_s": 11.13, "Vzz_1e21_V_per_m2": -25.4, "asymmetry": 0, "Vzz_axis": "along c"}, "Sb3": {"isomer_shift_mm_per_s": 1.53, "quadrupole_coupling_mm_per_s": 7.5, "Vzz_1e21_V_per_m2": -17.1, "asymmetry": 0.16, "Vzz_axis": "at right angles to c"}}, "mean_isomer_shift_mm_per_s": 0.54}, "structure": {"cell": {"a": 4.709, "c": 11.412}, "sites": [["Ba", "2g", 0, 0.5, 0.2597], ["Sc", "1a", 0, 0, 0], ["Pd", "1b", 0.5, 0.5, 0], ["Pd", "2g", 0, 0.5, 0.6172], ["Sb", "1c", 0.5, 0.5, 0.5], ["Sb", "1d", 0, 0, 0.5], ["Sb", "2g", 0, 0.5, 0.8604]], "relaxed_in": "r²SCAN+rVV10", "starting_structure": "a calculated one from the Alexandria database"}, "ground_state": {"method": "r²SCAN+rVV10", "program": "dft", "energy_above_hull_meV_per_atom": 55, "magnetic_order": "none"}, "notes_on_the_results": {"notes": ["By Löwdin's projections, Sb1's valence shell holds 1.61 s and 3.35 p electrons, of which the p orbital along the axis of Vzz holds 1.29 electrons, and the two across it 1.03 each on average; Sb2's valence shell holds 1.61 s and 3.36 p electrons, of which the p orbital along the axis of Vzz holds 1.29 electrons, and the two across it 1.03 each on average; Sb3's valence shell holds 1.52 s and 3.87 p electrons, of which the p orbital along the axis of Vzz holds 1.35 electrons, and the two across it 1.26 each on average. These counts move charge from anions to cations, so they compare only between sites with like neighbours, and to about 0.03 electron. In our tests such counts followed large changes of a gradient, but not always those of about 10%. In a few test crystals an s electron was worth about −19 mm/s of shift, and a p electron +1."]}, "run_times": {"this_property": ["r²SCAN+rVV10 single point with electric field gradients, 2 runs (10 atoms): 20 s (726 k-points) and 35 s (1,568 k-points) on 16 vCPUs (AMD EPYC).", "r²SCAN+rVV10 single point (10 atoms, 384 k-points): 71 s on 4 vCPUs (AMD EPYC).", "Together these used 19 vCPU-minutes."]}}